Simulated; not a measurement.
{"formula": "V5FeRu4", "space_group": "P4/mmm", "property": "electric field gradients and quadrupole couplings", "method": {"name": "r²SCAN", "program": "dft", "known_error": "In our tests on 74 crystals, none a known magnet or with a U, 83 quadrupole couplings lay typically 10% from the measured ones, but small ones can be far off, and in four salts with nearly degenerate d orbitals Fe's Mössbauer splittings were mostly 1.6 to 3 times too large."}, "notes": ["The gradients are for atoms at rest. Vzz is the tensor's principal value of largest size. A coupling is the size of eQVzz/h, for the isotope's tabulated quadrupole moment Q (Stone, IAEA, INDC(NDS)-0833, 2021). A site's number counts its element's sites in the structure's order.", "The gradients are those of the magnetic state, whose order, uneven filling of the orbitals or slight distortion can give a site a gradient or an asymmetry that the structure's symmetry forbids. Where it makes a site's atoms differ, the largest is given. An NQR line leaves out the hyperfine field of that order, which would split it.", "The remaining notes are on the crystal's structure and ground state.", "r²SCAN puts the magnetic metals Cr, Fe and Co too low in energy beside many of their compounds, so one that has been made can seem unstable, most of all where that element is among its competing phases.", "r²SCAN can give a metal moments that are too large, or that the real one lacks, and can choose the wrong order."], "caution": "Some of these results are doubtful; see the notes after them.", "values": {"sites": {"V1": {"Vzz_1e21_V_per_m2": 0.1, "asymmetry": 0.0, "Vzz_axis": "along c", "isotope": "51V", "quadrupole_coupling_size_MHz": 0.122, "highest_NQR_line_MHz": 0.026}, "V2": {"Vzz_1e21_V_per_m2": 0.13, "asymmetry": 0.0, "Vzz_axis": "along c", "isotope": "51V", "quadrupole_coupling_size_MHz": 0.169, "highest_NQR_line_MHz": 0.036}, "V3": {"Vzz_1e21_V_per_m2": -0.55, "asymmetry": 0.0, "Vzz_axis": "along c (towards a neighbouring V)", "isotope": "51V", "quadrupole_coupling_size_MHz": 0.686, "highest_NQR_line_MHz": 0.147}, "Fe": {"Vzz_1e21_V_per_m2": 0.55, "asymmetry": 0.0}, "Ru1": {"Vzz_1e21_V_per_m2": 0.94, "asymmetry": 0.0, "isotope": "101Ru", "quadrupole_coupling_size_MHz": 10.4, "highest_NQR_line_MHz": 3.13}, "Ru2": {"Vzz_1e21_V_per_m2": null}}}, "structure": {"cell": {"a": 2.98, "c": 14.867}, "sites": [["V", "1a", 0, 0, 0], ["V", "2g", 0, 0, 0.2028], ["V", "2g", 0, 0, 0.4056], ["Fe", "1d", 0.5, 0.5, 0.5], ["Ru", "2h", 0.5, 0.5, 0.1011], ["Ru", "2h", 0.5, 0.5, 0.305]], "relaxed_in": "r²SCAN", "starting_structure": "a calculated one from the Alexandria database"}, "ground_state": {"method": "r²SCAN", "program": "dft", "energy_above_hull_meV_per_atom": 55, "magnetic_order": "ferrimagnetic"}, "notes_on_the_results": {"notes": ["In 10²¹ V/m², Vzz comes out as +0.1 (asymmetry 0.00) at Ru2. That isn't given as a value, since it changes much with the k-points.", "At V3, a coarser mesh of k-points changes the gradient by 6%.", "By Löwdin's projections, V1's d orbitals hold 3.81 electrons, and dxy + dx²−y² − (dxz + dyz)/2 − dz² is 0.00, with z along the axis of Vzz; V2's d orbitals hold 3.81 electrons, and dxy + dx²−y² − (dxz + dyz)/2 − dz² is 0.00, with z along the axis of Vzz; V3's d orbitals hold 3.91 electrons, and dxy + dx²−y² − (dxz + dyz)/2 − dz² is −0.04, with z along the axis of Vzz. These counts move charge from anions to cations, so they compare only between sites with like neighbours, and to about 0.03 electron. A positive imbalance makes Vzz more positive, but uneven p orbitals, which aren't counted, often outweigh it.", "At Fe and Ru1, a coarser mesh of k-points may change the gradient by up to a quarter, or by 0.04 × 10²¹ V/m² where it is small."]}, "run_times": {"this_property": ["r²SCAN single point with electric field gradients, 2 runs (10 atoms, spin-polarised): 60 s (1,350 k-points) and 85 s (2,888 k-points) on 16 vCPUs (AMD EPYC).", "r²SCAN single point (10 atoms, 676 k-points, spin-polarised): 1.9 min on 4 vCPUs (AMD EPYC).", "Together these used 46 vCPU-minutes."]}}